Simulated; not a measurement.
{"formula": "Rb2PuZrTe4", "space_group": "P2/m", "property": "plasma frequency and Fermi velocity", "method": {"name": "r²SCAN+rVV10", "program": "The DFT code and BoltzTraP2 26.3.1", "known_error": "In our tests on 28 metals, its plasma frequencies missed the measured ones by 13% in the median and were mostly too high, most of all in the magnets Fe and FeSn, at 1.7 and 2.6 times the measured."}, "notes": ["BoltzTraP2 interpolated the bands from 11873 irreducible k-points. The sums over the Fermi surface are at 300 K, without spin–orbit coupling. The plasma frequency is Drude's, unscreened. All electrons are taken to have one mean free path λ, which isn't calculated. Correlations that make electrons heavier are left out.", "In reality an actinide's 5f bands are much changed by spin–orbit coupling and by correlation, which are left out, so these figures are only a rough guide wherever those bands reach the Fermi level.", "These are the figures of the magnetic order that is given, and can change much with that order.", "The remaining notes are on the crystal's structure and ground state.", "A partly filled 5f shell has several states in r²SCAN, and a calculation can end in one that is up to 0.1 eV per atom above the lowest, with another gap and another ranking of the magnetic orders. In our tests, r²SCAN's volumes for metals with moments on plutonium ran from 6% too small to 10% too large.", "The ground state's moments on plutonium are the spins alone, without the orbital moments that spin–orbit coupling brings. The real moments on plutonium, and their order, may be quite different, and in many such metals they vanish.", "DFT can miss strong correlation in the 5f bands of plutonium, so the real states at the Fermi level may be quite different.", "r²SCAN+rVV10 can give a metal moments that are too large, or that the real one lacks, and can choose the wrong order."], "caution": "The crystal's structure or ground state is in some doubt; see the notes after the results.", "structure": {"cell": {"a": 7.624, "b": 4.386, "c": 8.874, "beta": 106.39}, "sites": [["Rb", "1a", 0, 0, 0], ["Rb", "1e", 0.5, 0.5, 0], ["Pu", "1f", 0, 0.5, 0.5], ["Zr", "1g", 0.5, 0, 0.5], ["Te", "2m", 0.2517, 0, 0.7047], ["Te", "2n", 0.2827, 0.5, 0.3027]], "relaxed_in": "r²SCAN+rVV10", "starting_structure": "a calculated one from the Alexandria database"}, "values": {"plasma_frequency_eV": 1.33, "rms_fermi_velocity_1e5_m_per_s": 2.21, "resistivity_times_mean_free_path_1e-16_ohm_m2": 67.4, "lowest_plasma_frequency_eV": 0.26, "highest_plasma_frequency_eV": 1.64, "resistivity_times_mean_free_path_along_best_axis_1e-16_ohm_m2": 43.1, "resistivity_times_mean_free_path_along_worst_axis_1e-16_ohm_m2": null, "spin_polarisation_of_current_percent": 100}, "ground_state": {"method": "r²SCAN+rVV10", "program": "dft", "energy_above_hull_meV_per_atom": 24, "magnetic_order": "ferromagnetic", "kind_of_order_is_decided_in_this_method": false}, "notes_on_the_results": {"notes": ["The plasma frequency is 1.64 eV along a, 1.60 along b and 0.26 normal to the ab plane, with a root mean square of 1.33.", "The resistivity times λ is 43.1 × 10⁻¹⁶ Ω m² along a, 48.2 along b and 1700 normal to the ab plane, with a harmonic mean of 67.4. A product of over 999 isn't given as a value, since it is only rough, and the k-mesh's noise can make it far too low.", "The mean plasma frequency is 1.33 eV for the majority spin and 0.02 eV for the minority spin, which add in squares. In these sums the two spins have 0.49 and 0.00 states per eV and atom. With one relaxation time, the current's spin polarisation is 100%, in favour of the majority spin.", "The remaining notes are on the crystal's structure and ground state.", "The magnetic order is undecided, since the lowest states are too close to rank with confidence."]}, "run_times": {"this_property": ["r²SCAN+rVV10 single point with band energies, 29 runs (8 atoms, 320 k-points, spin-polarised): from 2.1 min (bands at 546 k-points) to 7.7 min (bands at 849 k-points) on 16 vCPUs (Intel Xeon), summing to 2.2 h.", "BoltzTraP2, band interpolation and Boltzmann transport, 4 runs (8 atoms, 9 bands): from 2 s (80 irreducible k-points) to 11 s (1,496 irreducible k-points) on 4 vCPUs (AMD EPYC), summing to 20 s.", "BoltzTraP2, band interpolation and Boltzmann transport, 2 runs (8 atoms, 9 bands): 41 s (4,246 irreducible k-points) and 5.1 min (11,873 irreducible k-points) on 32 vCPUs (AMD EPYC).", "Together these used 38 vCPU-hours."]}}